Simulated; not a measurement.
{"formula": "PbTe", "space_group": "Fm-3m", "property": "the optical frequencies, with the atoms that move in each", "method": {"name": "lattice dynamics at Γ, starting from the crystal as relaxed in BEEF-vdW", "program": "VASP 6.6.1", "run_in": "BEEF-vdW", "as_run": ["VASP calculated the vibrations at Γ from displacements in BEEF-vdW, for the relaxed crystal."], "by_quantity": ["highest phonon at Γ without LO–TO splitting: BEEF-vdW; negative for an imaginary frequency, though too near zero to be told from a real one"], "in_general": "The harmonic frequencies at the zone centre of the primitive cell are calculated in the ground state's own method and magnetic order, for a metal or an insulator. They leave out the longitudinal shift, anharmonicity and the rest of the zone, so they can't show that a crystal is stable. Against 15 or more crystals' measurements, r²SCAN's and HSE06's highest frequency was typically 2 or 3% off, more if soft. Our DFT code gives the force constants, or VASP the forces on displaced atoms, from which our own scripts take them. The scripts impose the crystal's symmetry and the acoustic sum rule, and find the modes."}, "notes": ["VASP calculated the vibrations at Γ from displacements in BEEF-vdW, for the relaxed crystal."], "caution": "Some of these results are doubtful; see the notes after them.", "structure": {"cell": {"a": 6.64}, "sites": [["Pb", "4a", 0, 0, 0], ["Te", "4b", 0.5, 0.5, 0.5]], "relaxed_in": "BEEF-vdW", "starting_structure": "a measured one from the Crystallography Open Database"}, "values": {"lowest_optical_vibration_at_Γ_in_cm⁻¹": -13, "highest_vibration_at_Γ_without_the_longitudinal_shift_in_cm⁻¹": -13}, "notes_on_the_results": {"notes": ["Optical vibrations at Γ in cm⁻¹: 13i (×3). Its kinetic energy is 62% Te and 38% Pb. In a polar crystal these are the transverse frequencies.", "The lowest frequency is too near zero to tell whether the crystal would distort, since for such a vibration a real one under 20 cm⁻¹ can't be told from an imaginary one.", "With an imaginary vibration, no element's frequency in step with its copies is given, nor the root mean square of all."], "on_the_method": {"caveats": ["The lowest frequency is too near zero to tell whether the crystal would distort, since for such a vibration a real one under 20 cm⁻¹ can't be told from an imaginary one."]}}, "run_times": {"this_calculation": ["VASP, BEEF-vdW forces in one displaced cell for Γ phonons, 4 runs (2 atoms): from 25 s (7×7×7 k-mesh) to 58 s (11×11×11 k-mesh) on 16 vCPUs (AMD EPYC), summing to 2.8 min."]}}